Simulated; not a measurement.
{"material": "amorphous Si₀.₉B₀.₁O₁.₁₉N₀.₅₁ on 4H-SiC", "family": "amorphous insulators on GaN and silicon carbide", "design": {"channel": "4H-SiC", "host": "Si", "guest": "B", "share": 0.1, "nitrogen": 0.3}, "what": "one cell of amorphous Si₀.₉B₀.₁O₁.₁₉N₀.₅₁", "formula": "B5N23O53Si40", "method": "Quenched from the melt with the learned potential PET-MAD, which also gave the vibrations, and relaxed with its cell in r²SCAN (our DFT code). The gap with vibrations is from one snapshot, so its difference from the gap at rest is noisy. A gap is at Γ. It passes over one filled level for every 20 anions, and up to as many empty ones that are spread over fewer than ten atoms. The optical permittivity is from r²SCAN in VASP.", "check_against_measurements": {"summary": "Barriers for holes were compared with 18 photoemission values from three groups, mostly of simple oxides on GaN. A change of insulator within one group's values was 0.63 eV off, against 1.03 eV for predicting no change, but among the metal oxides alone it was hardly better than predicting no change. Barriers for electrons failed the same check (1.6 eV off, no better than no change), and oxynitrides, the interface's own dipole and the other properties are unchecked.", "properties": {"barrier for holes": {"bar": "missed, with an error in a change of 0.63 eV, where 0.5 was allowed and predicting no change gives 1.03", "least_change_taken_as_resolved": "0.65 eV"}}, "failed": {"barrier for electrons": "an error in a change of 1.63 eV, against a bar of 0.50 and 1.60 for predicting no change"}}, "known_limit": "Against 12 measured cases on GaN and SiC, ten of this method's conduction edges were within about 0.8 eV, as often high as low. MgO's was about 3 eV too low, and that of an oxide of Al and Ti 1.5 eV too high. So a change in the barrier for electrons between insulators was no better than predicting none.", "caveats": ["By our own rule, a cell is partly crystallised if its cations' strongest Bragg peak is over half a perfect crystal's. Glassy ones have 0.15 to 0.4 of it, and some lie between.", "The hybrid's gaps of these glasses can miss those of real films by about 2 eV either way. Silica's is 9.9 eV against a measured 8.9 (Afanas'ev and Stesmans, 2000), and MgO's barriers on GaN are 2.3 eV for holes and 0.1 for electrons, against a measured 1.2 and 2.8 (Supardan and colleagues, 2019)."], "quench_ps": 13.8, "partly_crystallised": false, "density_g_cm3": 2.359, "optical_permittivity_zz": 2.54, "gap_ev": {"r2scan": 4.319, "hse06": 5.238, "dielectric_dependent_pbe0": 7.277, "dielectric_dependent_pbe0_with_vibrations": 7.173}, "cations": {"B": {"anions_around": 2.8, "median_bond_angstrom": 1.363}, "Si": {"anions_around": 3.975, "median_bond_angstrom": 1.642}}, "largest_force_left_ev_angstrom": 0.007, "structure_from_learned_potential": {"lattice_angstrom": [[11.862, 0.0, 0.0], [0.0, 11.862, 0.0], [0.0, 0.0, 11.862]], "sites_fractional": [["O", 0.6282, 0.5288, 0.8842], ["Si", 0.4637, 0.5745, 0.6033], ["N", 0.7724, 0.147, 0.8229], ["O", 0.9913, 0.2517, 0.0548], ["Si", 0.0854, 0.7281, 0.1138], ["O", 0.6013, 0.27, 0.2124], ["Si", 0.7841, 0.234, 0.4788], ["O", 0.1354, 0.5319, 0.2488], ["O", 0.5277, 0.667, 0.5157], ["B", 0.4933, 0.3474, 0.6714], ["O", 0.7216, 0.3523, 0.5202], ["O", 0.6062, 0.8695, 0.6291], ["N", 0.7303, 0.1709, 0.3581], ["O", 0.9902, 0.6441, 0.0613], ["O", 0.5708, 0.671, 0.0488], ["N", 0.2358, 0.1612, 0.6285], ["O", 0.466, 0.6667, 0.2445], ["O", 0.3613, 0.8995, 0.3635], ["Si", 0.0075, 0.2062, 0.3379], ["Si", 0.9676, 0.8936, 0.984], ["O", 0.4572, 0.9858, 0.0197], ["O", 0.9593, 0.7317, 0.4176], ["N", 0.7432, 0.7414, 0.5717], ["N", 0.7153, 0.5362, 0.669], ["N", 0.1996, 0.9595, 0.5167], ["Si", 0.0989, 0.3037, 0.122], ["Si", 0.9273, 0.1353, 0.0906], ["O", 0.3984, 0.1993, 0.0466], ["Si", 0.622, 0.928, 0.2901], ["B", 0.3872, 0.8951, 0.0184], ["O", 0.1417, 0.4464, 0.4485], ["Si", 0.7947, 0.6069, 0.5672], ["N", 0.921, 0.2571, 0.4451], ["B", 0.9589, 0.7191, 0.3022], ["Si", 0.3892, 0.0261, 0.3169], ["O", 0.1491, 0.42, 0.0678], ["N", 0.0986, 0.1606, 0.4465], ["Si", 0.2069, 0.5269, 0.1325], ["O", 0.5939, 0.8405, 0.1908], ["Si", 0.8536, 0.2088, 0.7146], ["O", 0.0151, 0.8576, 0.8608], ["N", 0.5351, 0.0465, 0.2997], ["O", 0.7821, 0.1623, 0.5979], ["Si", 0.9644, 0.8863, 0.7377], ["O", 0.1902, 0.2036, 0.1148], ["Si", 0.6147, 0.7723, 0.5133], ["O", 0.703, 0.9536, 0.9398], ["Si", 0.0189, 0.7056, 0.54], ["O", 0.9434, 0.4904, 0.3505], ["Si", 0.7606, 0.8367, 0.8963], ["Si", 0.6201, 0.4049, 0.2107], ["O", 0.429, 0.9585, 0.5582], ["O", 0.5103, 0.4443, 0.6037], ["O", 0.3286, 0.5403, 0.3608], ["N", 0.6847, 0.7396, 0.8121], ["Si", 0.0143, 0.2163, 0.5499], ["Si", 0.2201, 0.105, 0.5017], ["O", 0.5068, 0.6244, 0.7244], ["O", 0.4457, 0.9166, 0.7726], ["O", 0.2284, 0.9165, 0.7361], ["N", 0.0662, 0.3178, 0.2638], ["O", 0.0286, 0.0012, 0.6939], ["O", 0.3993, 0.8085, 0.0928], ["Si", 0.6278, 0.1669, 0.7883], ["Si", 0.3183, 0.1834, 0.1526], ["O", 0.6059, 0.3086, 0.7113], ["N", 0.859, 0.6694, 0.2406], ["N", 0.5694, 0.1549, 0.9102], ["Si", 0.7248, 0.8126, 0.6929], ["O", 0.317, 0.767, 0.5475], ["O", 0.7648, 0.5719, 0.4385], ["Si", 0.6422, 0.5591, 0.0159], ["Si", 0.4148, 0.5416, 0.2575], ["Si", 0.1322, 0.9267, 0.6391], ["N", 0.8236, 0.8852, 0.7618], ["O", 0.0547, 0.749, 0.2466], ["O", 0.331, 0.3481, 0.4674], ["N", 0.8487, 0.8005, 0.0055], ["O", 0.5158, 0.2468, 0.4112], ["O", 0.6134, 0.8508, 0.4053], ["O", 0.7732, 0.5866, 0.0419], ["Si", 0.7949, 0.0998, 0.2432], ["Si", 0.3244, 0.8929, 0.4963], ["O", 0.604, 0.4488, 0.083], ["Si", 0.4464, 0.1098, 0.9537], ["Si", 0.5074, 0.7472, 0.1436], ["O", 0.3409, 0.5049, 0.1478], ["N", 0.7798, 0.1358, 0.0978], ["O", 0.1984, 0.6567, 0.0868], ["Si", 0.6349, 0.6072, 0.774], ["O", 0.8154, 0.343, 0.7257], ["N", 0.3993, 0.2919, 0.6997], ["N", 0.3202, 0.5642, 0.5731], ["O", 0.519, 0.4592, 0.2851], ["N", 0.0365, 0.8111, 0.6341], ["O", 0.5778, 0.0825, 0.6869], ["O", 0.9298, 0.6122, 0.593], ["N", 0.9234, 0.0311, 0.9878], ["Si", 0.0698, 0.4457, 0.3304], ["B", 0.3154, 0.227, 0.6685], ["B", 0.2583, 0.6676, 0.5496], ["Si", 0.8229, 0.5464, 0.317], ["N", 0.3322, 0.1203, 0.4116], ["O", 0.3422, 0.0845, 0.8617], ["O", 0.0708, 0.8553, 0.0656], ["O", 0.3048, 0.8808, 0.9387], ["N", 0.9899, 0.216, 0.6826], ["N", 0.9403, 0.1196, 0.2404], ["O", 0.7495, 0.9712, 0.2666], ["Si", 0.8608, 0.6782, 0.0893], ["Si", 0.7124, 0.3903, 0.6532], ["O", 0.7411, 0.4554, 0.2545], ["O", 0.3549, 0.272, 0.253], ["Si", 0.5927, 0.1823, 0.3191], ["Si", 0.5092, 0.9685, 0.6662], ["Si", 0.2763, 0.472, 0.4665], ["Si", 0.3809, 0.2525, 0.3874], ["Si", 0.7716, 0.0748, 0.9578], ["Si", 0.3224, 0.9541, 0.8251], ["O", 0.1473, 0.6605, 0.519], ["O", 0.3257, 0.054, 0.1995]]}, "structure_after_r2scan": {"lattice_angstrom": [[12.05, -0.408, -0.163], [-0.408, 11.851, -0.199], [-0.163, -0.199, 11.593]], "sites_fractional": [["O", 0.6213, 0.5292, 0.8747], ["Si", 0.4609, 0.5779, 0.6046], ["N", 0.7566, 0.1625, 0.8225], ["O", 0.983, 0.2506, 0.0529], ["Si", 0.0906, 0.7195, 0.1112], ["O", 0.5903, 0.2662, 0.2045], ["Si", 0.7855, 0.2436, 0.4768], ["O", 0.1425, 0.531, 0.2517], ["O", 0.5253, 0.6657, 0.5116], ["B", 0.4937, 0.3535, 0.6789], ["O", 0.7298, 0.3613, 0.5202], ["O", 0.6126, 0.8763, 0.6304], ["N", 0.725, 0.1856, 0.3511], ["O", 0.9856, 0.6422, 0.0529], ["O", 0.5625, 0.6573, 0.0519], ["N", 0.2393, 0.1625, 0.6325], ["O", 0.4648, 0.6677, 0.2517], ["O", 0.3466, 0.8993, 0.351], ["Si", 0.0059, 0.2055, 0.3408], ["Si", 0.9879, 0.8929, 0.9944], ["O", 0.459, 0.9827, 0.0284], ["O", 0.9727, 0.7241, 0.4203], ["N", 0.741, 0.7478, 0.5685], ["N", 0.7129, 0.5433, 0.6673], ["N", 0.1995, 0.9578, 0.5137], ["Si", 0.0962, 0.2988, 0.1181], ["Si", 0.9242, 0.1266, 0.084], ["O", 0.3993, 0.1977, 0.0449], ["Si", 0.6118, 0.9336, 0.2909], ["B", 0.3903, 0.8848, 0.0189], ["O", 0.1431, 0.4461, 0.4519], ["Si", 0.7906, 0.6147, 0.5642], ["N", 0.9243, 0.2563, 0.4516], ["B", 0.9709, 0.7125, 0.3025], ["Si", 0.3797, 0.0271, 0.3113], ["O", 0.1441, 0.4161, 0.0628], ["N", 0.093, 0.1559, 0.453], ["Si", 0.2072, 0.5243, 0.1308], ["O", 0.5906, 0.8423, 0.186], ["Si", 0.846, 0.2169, 0.7181], ["O", 0.0211, 0.848, 0.8653], ["N", 0.5258, 0.0473, 0.3001], ["O", 0.7714, 0.172, 0.5957], ["Si", 0.9752, 0.8964, 0.7472], ["O", 0.1886, 0.2063, 0.1044], ["Si", 0.6135, 0.7752, 0.5112], ["O", 0.7011, 0.9583, 0.9363], ["Si", 0.0186, 0.7036, 0.5503], ["O", 0.9459, 0.4861, 0.3444], ["Si", 0.7741, 0.8518, 0.9034], ["Si", 0.6174, 0.4017, 0.2006], ["O", 0.4297, 0.9502, 0.5519], ["O", 0.5002, 0.4473, 0.6101], ["O", 0.3399, 0.5237, 0.3645], ["N", 0.695, 0.7482, 0.8138], ["Si", 0.0099, 0.2076, 0.5582], ["Si", 0.2168, 0.1042, 0.5013], ["O", 0.5114, 0.6369, 0.7245], ["O", 0.4539, 0.9068, 0.7708], ["O", 0.2404, 0.8983, 0.7252], ["N", 0.0706, 0.3139, 0.265], ["O", 0.0572, 0.0074, 0.7138], ["O", 0.4004, 0.7961, 0.088], ["Si", 0.6193, 0.1821, 0.7812], ["Si", 0.3122, 0.1855, 0.1472], ["O", 0.6097, 0.3179, 0.7126], ["N", 0.868, 0.666, 0.2387], ["N", 0.5774, 0.1456, 0.9165], ["Si", 0.7327, 0.8231, 0.6948], ["O", 0.3096, 0.7614, 0.5284], ["O", 0.7689, 0.5727, 0.4315], ["Si", 0.6365, 0.555, 0.0113], ["Si", 0.4184, 0.5371, 0.257], ["Si", 0.1374, 0.9271, 0.6403], ["N", 0.8353, 0.9008, 0.7661], ["O", 0.0674, 0.738, 0.249], ["O", 0.3265, 0.3425, 0.4763], ["N", 0.857, 0.807, 0.0131], ["O", 0.5138, 0.2536, 0.4108], ["O", 0.6044, 0.8554, 0.4055], ["O", 0.7651, 0.5917, 0.0385], ["Si", 0.7875, 0.108, 0.2386], ["Si", 0.3168, 0.8896, 0.4872], ["O", 0.6017, 0.4372, 0.0685], ["Si", 0.4483, 0.1026, 0.9614], ["Si", 0.5048, 0.7396, 0.1434], ["O", 0.3388, 0.5042, 0.1438], ["N", 0.7763, 0.1315, 0.0879], ["O", 0.1969, 0.6491, 0.0811], ["Si", 0.6377, 0.6162, 0.7725], ["O", 0.8223, 0.3544, 0.7295], ["N", 0.4121, 0.2856, 0.7224], ["N", 0.3182, 0.5651, 0.5792], ["O", 0.5243, 0.463, 0.2738], ["N", 0.0299, 0.8221, 0.6328], ["O", 0.5644, 0.0907, 0.683], ["O", 0.9215, 0.6169, 0.6009], ["N", 0.9638, 0.0252, 0.0017], ["Si", 0.0707, 0.4449, 0.33], ["B", 0.3217, 0.2262, 0.6804], ["B", 0.2528, 0.6632, 0.5561], ["Si", 0.8291, 0.5431, 0.3114], ["N", 0.3275, 0.1203, 0.4105], ["O", 0.355, 0.0721, 0.8571], ["O", 0.0904, 0.8471, 0.0703], ["O", 0.31, 0.8684, 0.9338], ["N", 0.9793, 0.208, 0.6917], ["N", 0.9292, 0.1228, 0.2404], ["O", 0.7373, 0.9822, 0.2711], ["Si", 0.863, 0.6809, 0.0861], ["Si", 0.7216, 0.3994, 0.6565], ["O", 0.7419, 0.4498, 0.245], ["O", 0.3517, 0.2754, 0.2536], ["Si", 0.5867, 0.1868, 0.3179], ["Si", 0.511, 0.964, 0.6626], ["Si", 0.2771, 0.4655, 0.4706], ["Si", 0.3794, 0.254, 0.39], ["Si", 0.7118, 0.0982, 0.9532], ["Si", 0.3327, 0.9388, 0.8199], ["O", 0.14, 0.6513, 0.5522], ["O", 0.3168, 0.0564, 0.1915]]}, "run_times": ["r²SCAN and HSE06 on the channel's crystal in our DFT code (8 atoms): 8 s on 16 vCPUs (Intel Xeon).", "melt, quench and vibrations of the glass with PET-MAD, 6 runs (121 atoms): 959 to 3,407 s each on 4 vCPUs (AMD EPYC, Intel Xeon).", "r²SCAN relaxation of the glass in our DFT code, 6 runs (121 atoms): 164 to 285 s each on 16 vCPUs (AMD EPYC, Intel Xeon).", "levels of the glass in our DFT code, once with HSE06 and twice with dielectric-dependent PBE0, 6 runs (121 atoms): 162 to 346 s each on 16 vCPUs (AMD EPYC, Intel Xeon).", "melt and quench of the insulator on the channel with PET-MAD, 10 runs (289 atoms): 600 to 1,843 s each on 16 vCPUs (Intel Xeon).", "r²SCAN relaxation of the stack in our DFT code, 10 runs (385 atoms): 162 to 666 s each on 16 vCPUs (AMD EPYC, Intel Xeon)."]}